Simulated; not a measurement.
{"formula": "RbKV2O6", "space_group": "C2/c", "property": "orbital make-up of the electronic states", "method": {"name": "r²SCAN, with Löwdin's projections of the states", "program": "our DFT code", "known_error": "In our tests on 61 crystals, our DFT code and VASP agreed within 0.05 eV on a centre and 1 point on a share nine times in ten, but another choice of orbitals often changes a share by 10 to 60% of itself, and typically moves a centre by 0.1 eV, or by 0.3 for an early metal's d and 0.7 for a metal's p."}, "notes": ["Our DFT code projects the states on free atoms' orbitals, made orthogonal by Löwdin's method, and our own script averages over energy, so counts and shares are approximate.", "A shell's centre is the mean energy of the middle 80% of its filled states, over all its element's atoms, and its marks are the means around their 10% and 90% points. Its count includes its share of the bonds, so a formally empty shell has one too.", "What a shell has below the lowest energy that is counted, as in the 2s bands of N, O and F, is left out, so its count can be short.", "Energies are from the valence-band top, and states are counted down to −12 eV, or −17 for Rb 4p and K 3p. A shell may have gaps between its marks, so its centre is a mean and needn't be a level. Weight in a distant band can pull a mark far out, and the centre too.", "The shares of the highest filled and the lowest empty state are means over any states that are degenerate with them. Those within 0.3 eV can differ, since a flatter band nearby can outweigh that state.", "The rest of the states lies in shells that aren't named, such as most elements' outer s, or in no orbital, as between the atoms. Most metals' empty p shells aren't projected on, so their neighbours' counts and shares take in part of that weight.", "These states are calculated without spin–orbit coupling, which would split Rb 4p.", "The remaining notes are on the crystal's structure and ground state.", "In a chromate or an alkali metal's vanadate, the gap in r²SCAN can be too wide, as four were by 15 to 23% in our tests."], "values": {"filled_shells": {"Rb 4p": {"electrons_per_atom": 6.0, "centre_eV": -8.27, "lower_mark_eV": -8.5, "upper_mark_eV": -8.1}, "K 3p": {"electrons_per_atom": 6.0, "centre_eV": -11.13, "lower_mark_eV": -11.2, "upper_mark_eV": -11.1}, "V 3d": {"electrons_per_atom": 3.0, "centre_eV": -2.8, "lower_mark_eV": -3.9, "upper_mark_eV": -1.5}, "O 2p": {"electrons_per_atom": 4.8, "centre_eV": -1.8, "lower_mark_eV": -3.6, "upper_mark_eV": -0.3}}, "shares_within_0.3_eV_of_the_valence_band_top_percent": {"O 2p": 98, "V 3d": 1, "the rest": 2}, "shares_within_0.3_eV_of_the_conduction_band_bottom_percent": {"V 3d": 74, "O 2p": 23, "the rest": 4}, "shares_of_the_highest_filled_state_percent": {"O 2p": 98, "V 3d": 1, "the rest": 2}, "shares_of_the_lowest_empty_state_percent": {"V 3d": 76, "O 2p": 19, "the rest": 5}}, "structure": {"cell": {"a": 10.943, "b": 11.813, "c": 5.501, "beta": 93.19}, "sites": [["Rb", "4e", 0, 0.1073, 0.25], ["K", "4e", 0, 0.692, 0.25], ["V", "8f", 0.2132, 0.4204, 0.2747], ["O", "8f", 0.1374, 0.3063, 0.1937], ["O", "8f", 0.1385, 0.1034, 0.726], ["O", "8f", 0.1705, 0.4644, 0.5719]], "relaxed_in": "r²SCAN", "starting_structure": "a calculated one from the Alexandria database"}, "ground_state": {"method": "r²SCAN", "program": "our DFT code", "energy_above_hull_meV_per_atom": 17, "magnetic_order": "none"}, "notes_on_the_results": {"notes": ["The highest energy at which Rb 4p holds most of the states is −8.07 eV, and the next band begins 4.05 eV above that. The highest energy at which K 3p holds most of the states is −11.07 eV, and the next band begins 2.55 eV above that."]}, "run_times": {"this_property": ["Our DFT code, r²SCAN single point with density of states (20 atoms, 45 k-points, 490-point k-mesh for the density of states): 53 s on 16 vCPUs (Intel Xeon)."]}}